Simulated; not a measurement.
{"film": "amorphous InGaZnO₄", "defect": "one added H", "method": "Plane-wave PAW DFT in VASP 6.6.1, with the potentials In_d, Ga_d_GW, Zn, O and H, at 450 eV, in a periodic amorphous cell of about 72 metal atoms, made self-consistent at the one k-point (¼, ¼, ¼). Each run begins with a rough one in PBEsol, which in a charged cell gives a BRMIX warning, as it starts from neutral atoms. Every run is a single point at a structure that r²SCAN relaxed in our DFT code, in a cell that a learned potential had quenched. A defect's structure is a minimum from a search about one site. It needn't be the lowest there, nor its charge the stable one. The cell has one defect for about 100 O, and a uniform background cancels any charge. Its O are matched to the perfect film's by the least movement, which also names any vacant site, and a distance from the defect is from the nearest of that site and its H. r²SCAN and LAK are meta-GGAs, and HSE06 is a screened hybrid. A shift is a core electron's binding energy, as XPS sees it, less its element's mean in the perfect cell. An initial-state shift has no hole, and is that of the depth of r²SCAN's 1s level, for the metals too. A shift with the hole comes from the cost in total energy of taking an electron from one atom's O 1s, In 3d, Ga 2p or Zn 2p shell and out of the cell, while the valence electrons relax, without spin, and the atoms and the other core electrons are held. That cost less the 1s level's depth is set against its mean over eight O, or two atoms of that metal, drawn at random from the perfect cell, and the difference is added to the initial-state shift. A defect's cell is aligned with the perfect one on the levels of the half of the atoms that lie furthest from the defect. The atoms described are any hydroxyl's O, the nearest metal to any H on metal and, where electrons are trapped, the nearby metal or pair of metals whose spheres gain most s electrons in r²SCAN. Beside an H, those must also match the metals that hold the electrons in our DFT code. If that leaves no O or no metal, the most changed one is added, which is that within 4 Å whose 1s level the defect moves most, up or down. In, Ga and Zn count as bonded to O within 2.65, 2.35 and 2.5 Å, and to H within 2.45, 2.2 and 2.25, and H to O within 1.3.", "film's_making": "The film is modelled by 8 cubic, periodic and stoichiometric cells of 168 atoms, with no surface and no hydrogen of their own. A learned potential cooled each from a melt, at 10 K/ps from 1,900 to 700 K, at no pressure. r²SCAN relaxed the cells to zero pressure, though a cube keeps a shear stress of about 1 GPa, and aged them: it put a vacancy (neutral, and +2) or a proton at each O, or a hydride beside each metal atom, relaxed, undid that and relaxed again, and kept any form that was over 0.04 eV lower with no O–O or metal–metal bond. A wider search can still find lower ones. A sputtered or ALD film isn't made so, and its structure may differ.", "known_errors": "An initial-state shift can have the wrong sign beside a defect: in our first 450 or so defects, r²SCAN's hole added 0.4 to 1.0 eV at a hydroxyl, and took 0.3 to 1.0 eV from a metal with trapped electrons, 0.2 ± 0.1 from a hydride's metal and 0.1 ± 0.2 from an O beside a vacancy. Beside a charged defect that was alone, with no free carriers, the shifts would be roughly 0.2 eV higher for each positive charge and lower for each negative one, which can be 100% of them, and that isn't added. The few drawn atoms leave the zero of the shifts with a hole unsure by about 0.04 eV, or 8% of a shift of 0.5 eV. In five defects' cells, a cutoff of 600 eV or four k-points moved r²SCAN's shifts by at most 0.01 eV, or 2% of their mean size. Between gases, such shifts were within about 5% of those of PySCF with all electrons, though each metal had only two or three gases. No larger cell was tried, and no second code has repeated a film.", "lab_check": "Against hydroxyls' measured O 1s shifts in eight crystalline hydroxides and oxyhydroxides, r²SCAN's were 14% (0.16 eV) off on average, mostly too small, which passes our bar of 25%. LAK's and HSE06's were 12% off. In amorphous InGaZnO₄, ZnGa₂O₄ and ZnAl₂O₄, seven separations of O 1s from a metal's line, less the same in that metal's own oxide, were 92% (0.23 eV) off in r²SCAN, which misses that bar, though the sources themselves scatter by 0.1 to 0.3 eV. The shifts of metal–metal bonds in GaSe and InSe had the right sign and were 33% too small, but are too few for a test. No shift at a vacancy or a hydride was checked.", "series": "XPS shifts: added H atoms in amorphous InGaZnO₄", "cell": {"name": "cell 7, site 153", "atoms_with_no_defect": "In24 Ga24 Zn24 O96", "side_Å": 12.85, "film's_density_g/cm³": 5.84}, "charge": "−1", "hydrogen_is": "H on metal", "atoms_within_4_Å_of_the_defect_or_described_below,_by_their_numbers_in_this_cell,_xyz_in_Å": "H 168: 0.00 0.00 0.00; Zn 70: 0.83 1.29 -0.43; In 23: -0.26 -1.76 -0.74; Zn 62: -2.50 0.57 -0.27; O 77: 0.10 -2.27 1.40; O 153: -1.83 1.60 1.19; O 148: -2.20 -0.89 -1.39; Ga 26: 1.23 -1.21 2.41; O 139: 1.82 -2.05 -1.13; O 128: -0.38 2.36 -1.78; O 99: 2.50 -0.08 1.66; O 130: 1.54 2.43 1.01; O 85: 2.11 1.59 -1.78; O 112: -2.74 -1.05 1.37; In 3: -1.77 0.17 2.76; O 97: 0.20 -0.06 3.38; O 166: -0.34 -2.13 -2.96; O 80: -1.72 -3.34 -0.33; Zn 63: -1.81 -2.98 1.76; Zn 71: 0.21 3.32 2.05; Ga 40: 0.99 2.12 -3.22", "about_this_form": ["This form came from a search for H on metal, which usually isn't the lowest at this charge: in r²SCAN a hydroxyl beside a metal–metal bond is often lower."], "atoms": [{"line": "O 1s of atom 80", "is": "the most changed O within 4 Å", "neighbours_(and_how_many_O_each_metal_has)": "Ga at 1.85 Å (4 O), Zn at 2.05 Å (5 O), Zn at 2.12 Å (5 O), In at 2.19 Å (5 O)", "from_the_defect_Å": 3.77, "in_the_perfect_film": "Ga at 1.90 Å (4 O), Zn at 2.04 Å (4 O), Zn at 2.15 Å (5 O), In at 2.21 Å (5 O)", "moved_from_there_Å": 0.12, "initial-state_shift_in_r²SCAN_eV": 0.07, "of_which_the_change_from_the_perfect_film_eV": -0.53, "shift_with_the_hole_eV": {"r²SCAN": -0.04, "LAK": -0.08, "HSE06": -0.05}}, {"line": "Zn 2p of atom 70", "is": "the nearest metal to an H on metal", "neighbours": "O at 1.89, 1.96 and 2.11 Å; H at 1.59 Å; nearest metal Ga at 2.92 Å", "from_the_defect_Å": 1.59, "in_the_perfect_film": "O at 1.88, 1.91, 1.97 and 2.12 Å; nearest metal Ga at 2.91 Å", "moved_from_there_Å": 0.14, "initial-state_shift_in_r²SCAN_eV": 0.38, "of_which_the_change_from_the_perfect_film_eV": 0.86, "shift_with_the_hole_eV": {"r²SCAN": -0.01, "LAK": -0.05, "HSE06": -0.02}}], "other_atoms_within_4_Å": {"columns": "the atom (and its neighbours), its distance from the defect in Å, its initial-state shift in r²SCAN, and the change in that from the perfect film, in eV", "rows": ["In 23 (5 O and 1 H, was 5 O) 1.93 0.06 0.33", "Zn 62 (4 O) 2.58 0.22 0.19", "O 77 (In2GaZn) 2.67 -0.04 -0.37", "O 153 (InGaZn) 2.70 0.13 0.29", "O 148 (InZn3, was InZn2) 2.75 -0.76 -0.02", "Ga 26 (4 O) 2.96 0.00 -0.14", "O 139 (In2Zn) 2.97 -0.73 -0.10", "O 128 (InGaZn2) 2.98 0.04 0.26", "O 99 (Ga3) 3.01 0.63 -0.10", "O 130 (InGaZn2) 3.05 0.27 0.01", "O 85 (InGaZn) 3.18 -0.87 0.15", "O 112 (InGaZn2) 3.24 -0.46 -0.29", "In 3 (5 O) 3.28 0.01 -0.06", "O 97 (InGaZn2) 3.38 0.26 -0.10", "O 166 (In2GaZn) 3.66 0.24 -0.14", "Zn 63 (5 O) 3.91 -0.12 -0.39", "Zn 71 (4 O) 3.91 0.04 0.08", "Ga 40 (5 O) 3.98 -0.18 0.14"]}, "initial-state_shifts_in_r²SCAN_of_the_cell's_96_O": {"mean_change_from_the_perfect_film_of_the_12_within_4_Å_eV": -0.08, "greatest_eV": {"here": 0.83, "at_the_same_sites_in_the_perfect_film": 0.81}, "number_over_+0.8_eV": {"here": 1, "at_the_same_sites_in_the_perfect_film": 1}}, "rough_addition_to_the_shifts_beside_the_defect_if_it_were_alone,_with_no_background_or_free_carriers,_as_a_point_charge_in_the_film's_calculated_static_permittivity_eV": -0.2, "mean_seconds_for_one_hole_on_16_vCPUs,_with_the_last_two_starting_from_r²SCAN's_orbitals": {"the start in PBEsol": 208, "r²SCAN": 352, "LAK": 349, "HSE06": 2159}, "run_times": ["r²SCAN ground state, with core levels and field gradients, in VASP, 2 runs (168 to 169 atoms): 541 to 606 s each on 16 vCPUs (AMD EPYC).", "single points with a core hole in r²SCAN, then LAK, then HSE06, in VASP, 2 runs (169 atoms): 2,946 to 3,192 s each on 16 vCPUs (Intel Xeon).", "LAK ground state, with core levels and field gradients, in VASP (169 atoms): 868 s on 16 vCPUs (AMD EPYC).", "HSE06 ground state, with core levels and field gradients, in VASP (169 atoms): 2,816 s on 16 vCPUs (Intel Xeon)."]}